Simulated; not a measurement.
{"formula": "CaPdBN", "space_group": "P4/nmm", "property": "surface energy and work function", "of": {"face": "(0 0 1)", "termination": "CaN, with B at 1.34 Å beneath it as cut"}, "method": {"name": "r²SCAN on a slab", "program": "dft", "known_error": "In our r²SCAN tests, work functions were 0.2 eV too low on average and up to 0.7 (37 faces of 16 crystals), and five elements' mean surface energies within 21% of measurement; compounds' are untested."}, "notes": ["The surface stress is rough: in our test on one face of a metal, it went from 0.8 to 1.9 N/m with the mesh and the thickness.", "The cut breaks 14.1 Ca–N (2.38 Å) bonds per nm², for the two new faces together.", "The slab is bare and stoichiometric. A learned potential (PET-OMat) chose its cut and starting positions, from which r²SCAN relaxed it. A reconstruction may have been missed, and no other thickness was tried."], "caution": "The crystal's structure or ground state is in some doubt; see the notes after the results.", "structure": {"origin_choice": 2, "cell": {"a": 3.76, "c": 7.617}, "sites": [["Ca", "2c", 0.25, 0.25, 0.3414], ["Pd", "2a", 0.75, 0.25, 0], ["B", "2c", 0.25, 0.25, 0.8323], ["N", "2c", 0.25, 0.25, 0.6538]], "relaxed_in": "r²SCAN", "starting_structure": "a calculated one from the Materials Cloud three-dimensional crystals database, as copied in the data set Massive Atomic Diversity", "slab": {"atoms": 16, "thickness_A": 15.2, "surface_cell": {"a": 3.76, "b": 3.76, "gamma": 90.0}}}, "values": {"surface_energy_J_per_m2": 0.92, "work_function_eV": 1.87, "tensile_surface_stress_averaged_over_directions_N_per_m": 1.8, "outer_atoms_move_out_from_slab_middle_A": {"Ca": -0.04, "N": 0.01}}, "ground_state": {"method": "r²SCAN", "program": "dft", "energy_above_hull_meV_per_atom": 11, "magnetic_order": "none"}, "notes_on_the_results": {"notes": ["The slab has a gap of 0.10 eV, at whose middle the Fermi level is taken.", "The remaining notes are on the crystal's structure and ground state.", "The ground state's bands, in r²SCAN, touch or overlap only slightly, and that functional can close a real gap."]}, "run_times": {"this_property": ["The learned potential PET-OMat, first guess at the structure, which DFT may not use (8 atoms): 8 s on 4 vCPUs (AMD EPYC).", "The learned potential PET-OMat, screening and relaxations of candidate slabs, 3 runs (at most 112 atoms): from 32 s (1 face) to 3.6 min (13 faces) on 16 vCPUs (AMD EPYC), summing to 5.1 min.", "r²SCAN relaxation in a fixed cell, 3 runs (cell with vacuum): from 9 s (16 atoms, 100 k-points, 4 steps) to 71 s (32 atoms, 50 k-points, 5 steps) on 16 vCPUs (Intel Xeon), summing to 1.9 min.", "r²SCAN single point, 4 runs: from 22 s (8 atoms, 2,025 k-points) to 72 s (8 atoms, 2,100 k-points) on 4 vCPUs (Intel Xeon), summing to 3.0 min.", "r²SCAN single point, 2 runs (cell with vacuum): 59 s (24 atoms, 120 k-points) and 68 s (32 atoms, 105 k-points) on 16 vCPUs (Intel Xeon).", "r²SCAN single point with band energies (16 atoms, 225 k-points, bands at 23 k-points, cell with vacuum): 19 s on 16 vCPUs (Intel Xeon).", "Together these used 2.7 vCPU-hours.", "These runs were for 3 cuts of its faces together."]}}